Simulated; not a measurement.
{"formula": "MgRu2P2", "space_group": "I4/mmm", "property": "plasma frequency and Fermi velocity", "method": {"name": "r²SCAN", "program": "The DFT code and BoltzTraP2 26.3.1", "known_error": "In our tests on 28 metals, its plasma frequencies missed the measured ones by 13% in the median and were mostly too high, most of all in the magnets Fe and FeSn, at 1.7 and 2.6 times the measured."}, "notes": ["BoltzTraP2 interpolated the bands from 278 irreducible k-points. The sums over the Fermi surface are at 300 K, without spin–orbit coupling. The plasma frequency is Drude's, unscreened. All electrons are taken to have one mean free path λ, which isn't calculated. Correlations that make electrons heavier are left out."], "values": {"plasma_frequency_eV": 4.17, "rms_fermi_velocity_1e5_m_per_s": 5.03, "resistivity_times_mean_free_path_1e-16_ohm_m2": 16.2, "lowest_plasma_frequency_eV": 4.08, "highest_plasma_frequency_eV": 4.35, "resistivity_times_mean_free_path_along_best_axis_1e-16_ohm_m2": 15.2, "resistivity_times_mean_free_path_along_worst_axis_1e-16_ohm_m2": 16.7}, "structure": {"cell": {"a": 4.05, "c": 9.011}, "sites": [["Mg", "2a", 0, 0, 0], ["Ru", "4d", 0, 0.5, 0.25], ["P", "4e", 0, 0, 0.3749]], "relaxed_in": "r²SCAN", "starting_structure": "a calculated one from the Alexandria database"}, "ground_state": {"method": "r²SCAN", "program": "dft", "energy_above_hull_meV_per_atom": 0, "magnetic_order": "none"}, "notes_on_the_results": {"notes": ["The plasma frequency is 4.08 eV in the ab plane and 4.35 along c, with a root mean square of 4.17. On their own k-mesh, these sums have 0.39 states per eV and atom at the Fermi level.", "The resistivity times λ is 16.7 × 10⁻¹⁶ Ω m² in the ab plane and 15.2 along c, with a harmonic mean of 16.2."]}, "run_times": {"this_property": ["r²SCAN single point with band energies, 3 runs (5 atoms, 600 k-points): from 8 s (bands at 100 k-points) to 13 s (bands at 320 k-points) on 4 vCPUs (AMD EPYC), summing to 34 s.", "BoltzTraP2, band interpolation and Boltzmann transport, 2 runs (5 atoms, 3 bands): 6 s (100 irreducible k-points) and 6 s (278 irreducible k-points) on 4 vCPUs (Intel Xeon).", "Together these used 3.1 vCPU-minutes."]}}